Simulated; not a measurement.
{"material": "amorphous Hf₅₈Al₄₂ oxide", "nominal_atomic_percent": {"Al": 15.05, "Hf": 20.79, "O": 64.16}, "how_its_cells_were_made": "The learned potential PET-MAD-S 1.6 cooled 6 melts of about 101 atoms (starting temperature 4000 to 4400 K) at 87 to 97 K/ps, with its pressure corrected to DFT's, to 45% of their starting temperature, and then to 300 K in a few ps. VASP, in r²SCAN+rVV10 without spin, then relaxed each glass's atoms and volume at 0 K. Springs kept the hot anions from pairing. So fast a quench leaves more disorder than a real glass has, and the composition may really crystallise or unmix.", "cell": "Number 6 of 6. One cell's values scatter about the glass's.", "atoms_in_the_cell": {"Al": 16, "Hf": 21, "O": 66}, "structure": {"method": "A learned potential's quench, last relaxed in r²SCAN+rVV10 by our DFT code.", "cubic_cell_side_angstrom": 10.523, "positions_angstrom": {"Al": [[6.7, 7.82, 8.31], [1.34, 3.07, 9.83], [3.65, 0.99, 5.37], [3.01, 6.84, 2.87], [7.81, 8.86, 4.9], [0.62, 5.41, 1.42], [0.81, 0.92, 3.01], [4.92, 8.84, 6.15], [5.97, 0.31, 4.16], [9.23, 3.01, 0.96], [1.08, 6.21, 5.43], [2.92, 4.19, 4.61], [3.85, 4.73, 10.14], [7.31, 3.36, 4.69], [2.99, 2.9, 1.96], [5.43, 4.72, 2.55]], "Hf": [[8.96, 7.64, 10.33], [8.77, 2.45, 7.73], [6.67, 4.73, 9.56], [8.59, 6.51, 3.09], [9.56, 0.67, 5.22], [5.17, 2.94, 6.98], [3.01, 10.35, 8.35], [10.43, 4.0, 3.85], [6.41, 2.19, 1.33], [10.26, 8.23, 7.21], [0.58, 8.62, 3.54], [3.87, 6.05, 7.45], [0.75, 5.45, 8.45], [6.58, 0.11, 8.97], [7.91, 5.73, 6.53], [3.88, 10.45, 1.94], [5.97, 7.27, 1.1], [0.18, 0.21, 9.73], [2.94, 7.81, 10.35], [8.26, 10.23, 1.88], [1.63, 2.7, 6.91]], "O": [[10.44, 3.54, 8.08], [10.38, 10.21, 2.22], [0.12, 7.29, 9.19], [7.88, 0.12, 4.09], [2.1, 6.45, 1.36], [7.69, 7.08, 5.07], [8.57, 4.66, 4.59], [3.54, 8.32, 8.53], [6.05, 9.21, 4.85], [8.92, 0.74, 8.72], [7.76, 3.27, 10.52], [3.95, 3.87, 3.16], [2.23, 1.26, 2.16], [9.07, 8.49, 3.63], [2.56, 5.97, 4.32], [10.02, 6.06, 6.71], [4.88, 6.3, 10.2], [1.93, 6.36, 7.01], [10.24, 2.05, 3.78], [0.42, 4.65, 10.34], [8.97, 9.47, 6.18], [4.67, 0.33, 9.28], [7.66, 8.2, 1.73], [1.67, 1.47, 8.9], [4.09, 0.15, 3.86], [2.21, 3.92, 8.37], [8.04, 4.37, 8.1], [0.06, 6.18, 3.81], [6.22, 6.22, 7.83], [9.33, 9.55, 0.11], [5.45, 1.59, 5.37], [0.75, 8.01, 5.46], [4.44, 8.68, 0.98], [7.54, 6.21, 10.46], [8.26, 2.24, 5.73], [0.83, 10.41, 4.49], [8.43, 1.76, 1.95], [4.63, 6.4, 2.46], [2.52, 2.33, 4.94], [3.79, 4.35, 6.2], [9.95, 6.89, 1.43], [6.45, 4.22, 5.95], [3.58, 9.97, 6.35], [6.1, 0.23, 2.39], [3.48, 1.72, 7.15], [1.12, 4.28, 5.49], [4.48, 7.2, 6.07], [2.68, 5.98, 9.37], [7.09, 0.55, 0.26], [2.47, 8.56, 2.87], [0.05, 2.09, 0.21], [10.5, 1.54, 6.69], [5.41, 4.11, 0.78], [6.64, 1.99, 8.05], [2.06, 9.68, 10.36], [6.13, 9.21, 7.43], [6.49, 3.24, 3.14], [1.45, 3.98, 2.55], [6.89, 5.78, 2.43], [4.42, 1.78, 1.37], [8.41, 7.54, 8.0], [4.83, 4.18, 8.66], [0.79, 9.69, 8.04], [9.53, 4.44, 2.03], [6.82, 8.58, 9.85], [2.77, 3.51, 0.31]]}}, "density": {"method": "The volume that VASP's r²SCAN+rVV10 gave after the learned potential's quench.", "known_error": "It was 4% from the measured density (root mean square) in 45 oxide glasses and dense films.", "g_per_cm3": 7.46}, "thermal_conductivity": {"method": "Calculated by the harmonic theory of Allen and Feldman, in r²SCAN+rVV10 without spin, by our plane-wave PAW DFT code. That relaxed the cell's atoms again at its volume, to 0.003 eV/Å, and found its force constants by perturbation theory, at 500 eV and Γ. They were interpolated to 4×4×4 wavevectors, with the long-ranged forces of the Born charges. A mode's diffusivity sums its couplings to the others by the heat flux, and we gave that sum's delta function a Gaussian's standard deviation of 1.3 meV, which is four spacings of the lower half of the modes. The modes have Bose–Einstein statistics, and the structure is frozen at every temperature. Anharmonicity, the long free paths of sound waves, any electrons' heat and a film's interfaces are left out.", "known_error": "It usually reads low, and it failed its check on films. For about 55 bulk oxide glasses at room temperature, it gave a median 0.8 of the measured value, and 0.65 to 1.1 for eight in ten. About a quarter of those were measured as diffusivities, which we multiplied by our own heat capacities. For 19 oxide and nitride films the median was 0.8 too, but that range was 0.5 to 1.6, and it predicted the changes between one laboratory's films no better than assuming none. In–Zn and In–Ga–Zn oxides read 0.45 to 0.75, and no oxide of Hf or Zr could be checked. Other temperatures are nearly unchecked, and the cold values can be much lower still, as Si₃N₄'s was at 100 K.", "at_300_k_w_per_m_k": 0.899, "along_x_y_and_z_at_300_k_w_per_m_k": [0.933, 0.933, 0.829], "by_temperature_w_per_m_k": {"100 K": 0.371, "150 K": 0.552, "200 K": 0.701, "250 K": 0.814, "300 K": 0.899, "400 K": 1.01, "500 K": 1.07, "600 K": 1.11}}, "dielectric_response": {"method": "Perturbation theory in r²SCAN+rVV10 by our DFT code, on a shifted 2×2×2 mesh, with the ions' part from the harmonic modes at Γ. One soft mode can dominate that part in a cell.", "known_error": "These weren't themselves checked against measurements. In 356 oxide cells both constants were a median 2% above those of a method in VASP, whose static constant erred by about 25% against measured oxides. That one was 1.6 to 1.8 times too high for five of nine films with much La or Zr, and only 0.4 to 0.6 of the four highest measured constants, those of Nb₂O₅, SrTa₂O₆, LaLuO₃ and a bismuth borate.", "electronic_dielectric_constant": 3.89, "static_dielectric_constant": 18.5, "mean_born_charges_e": {"Al": 2.98, "Hf": 4.88, "O": -2.28}}, "run_times": ["r²SCAN+rVV10 relaxation, perturbation theory with a field and Allen–Feldman sums in our DFT code (103 atoms): 632 s on 16 vCPUs (AMD EPYC)."]}